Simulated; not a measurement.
{"formula": "TiPdGe", "space_group": "P6_3mc", "property": "band gap", "method": {"name": "HSE06, without phonons or spin–orbit coupling", "program": "dft", "known_error": "In our tests HSE06 closed several narrow gaps, of up to 0.3 eV, and an optical one of 0.75 eV. A zero can also be false where the real crystal has a lower symmetry."}, "caution": "The crystal's structure or ground state is in some doubt; see the notes after the results.", "structure": {"cell": {"a": 4.202, "c": 6.245}, "sites": [["Ti", "2a", 0, 0, 0], ["Pd", "2b", "1/3", "2/3", 0.1868], ["Ge", "2b", "1/3", "2/3", 0.7795]], "relaxed_in": "r²SCAN", "starting_structure": "a calculated one from the Open Quantum Materials Database"}, "values": {"band_gap_eV": 0.0, "sizes_of_the_largest_moments_within_atomic_spheres_μB": {"Ti": 0.49}}, "ground_state": {"method": "r²SCAN", "program": "dft", "energy_above_hull_meV_per_atom": 76, "band_gap_eV": 0.0, "magnetic_order": "antiferromagnetic"}, "notes_on_the_results": {"notes": ["The remaining notes are on the crystal's structure and ground state.", "The crystal lies 76 meV per atom above another structure of this formula, one from the Materials Project in space group Pnma.", "Only some starts reach its moments, and DFT often gives such a metal moments that the real one lacks, so this one's may not be real."]}, "run_times": {"this_property": ["HSE06 single point with band energies (12 atoms, 108 k-points, bands at 4 k-points, spin-polarised): 3.1 min on 16 vCPUs (Intel Xeon).", "HSE06 single point (12 atoms, 108 k-points, spin-polarised): 47 s on 16 vCPUs (Intel Xeon).", "Together these used 63 vCPU-minutes."]}}